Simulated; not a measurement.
{"film": "amorphous Ga–Zn oxide (Ga:Zn = 2:1)", "defect": "an oxygen vacancy", "method": "Plane-wave PAW DFT in VASP 6.6.1, with the potentials In_d, Ga_d_GW, Zn, O and H, at 450 eV, in a periodic amorphous cell of about 72 metal atoms, made self-consistent at the one k-point (¼, ¼, ¼). Each run begins with a rough one in PBEsol, which in a charged cell gives a BRMIX warning, as it starts from neutral atoms. Every run is a single point at a structure that r²SCAN relaxed in our DFT code, in a cell that a learned potential had quenched. A defect's structure is a minimum from a search about one site. It needn't be the lowest there, nor its charge the stable one. The cell has one defect for about 100 O, and a uniform background cancels any charge. Its O are matched to the perfect film's by the least movement, which also names any vacant site, and a distance from the defect is from the nearest of that site and its H. The O K edge is the absorption of X-rays by one O's 1s electron, in the dipole approximation, as the mean of three polarisations. The cell is made self-consistent, without spin, with a whole 1s electron or half of one taken from that O and from the cell, in the meta-GGA r²SCAN or LAK. With that density held, the empty levels are found at four special k-points. A line's energy is its level, plus the cost in total energy of the whole hole in the same functional, plus one constant for each method, which puts crystalline ZnO's highest peak at 537.6 eV, the median of seven published spectra, which span 1.1 eV. Lines are Gaussians, 1 eV wide at half height, and there are no vibrations or excitations of a second electron. Everything is for 528 to 548 eV. The edge is where the cross-section first reaches 0.25 Mb, the mean energy is weighted by it, and a peak is a maximum that stands out by 3% of the highest. An initial-state shift is the depth of r²SCAN's 1s level with no hole, less the mean in the perfect cell. For that, the levels of the half of the atoms that lie furthest from the defect are aligned with the perfect cell's. The O is the hydroxyl's, or at a vacancy the one within 4 Å whose level the vacancy changes most, up or down. It's compared with the O at the same site of the perfect film. A film's spectrum would be the mean over all its O. In, Ga and Zn count as bonded to O within 2.65, 2.35 and 2.5 Å, and to H within 2.45, 2.2 and 2.25, and H to O within 1.3.", "film's_making": "The film is modelled by 8 cubic, periodic and stoichiometric cells of 168 atoms, with no surface and no hydrogen of their own. A learned potential cooled each from a melt, at 10 K/ps from 1,900 to 700 K, at no pressure. r²SCAN relaxed the cells to zero pressure, though a cube keeps a shear stress of about 1 GPa, and aged them: it put a vacancy (neutral, and +2) or a proton at each O, or a hydride beside each metal atom, relaxed, undid that and relaxed again, and kept any form that was over 0.04 eV lower with no O–O or metal–metal bond. A wider search can still find lower ones. A sputtered or ALD film isn't made so, and its structure may differ.", "known_errors": "At three sites in r²SCAN with a whole hole, a 3×3×3 mesh in place of the four k-points changed the cross-section by 1% on average, and moved the edge and peaks by at most 0.1 eV, though a faint peak can come or go. No larger cell was tried, and no second code has repeated a spectrum.", "lab_check": "Six measured peaks of crystalline β-Ga₂O₃, In₂O₃ and Mg(OH)₂ were compared with our nearest ones. On the scale that we had fixed beforehand, from the highest peaks of ZnO and MgO, r²SCAN's with a whole hole were 1.0 eV off on average, or 30% of the peaks' spacing, which misses our bar of 15%. That matched different peaks of MgO, so after seeing the spectra we set the scale here on ZnO alone. On it the miss is 0.5 eV (15%) with a whole hole in either functional, which is no fresh test. Half a hole does as well on the oxides, but gives no separate first peak in the hydroxide. The heights weren't checked, and we found no measured spectrum of a film like these or of a defect.", "series": "O K edges: oxygen vacancies in amorphous Ga–Zn oxide (Ga:Zn = 2:1)", "cell": {"name": "cell 3, site 103", "atoms_with_no_defect": "Ga48 Zn24 O96", "side_Å": 12.69, "film's_density_g/cm³": 5.08}, "charge": "0", "metals_about_the_vacant_site_in_the_perfect_film": "Ga2Zn", "atoms_within_4_Å_of_the_defect_or_described_below,_by_their_numbers_in_this_cell,_xyz_in_Å": "the vacant site: 0.00 0.00 0.00; Ga 30: -0.37 1.17 0.82; Ga 6: -0.55 -1.37 0.24; Zn 57: 2.15 0.85 -0.34; O 138: -1.09 -1.72 -1.54; O 160: 0.75 2.36 -0.80; O 163: 1.73 1.47 1.50; O 158: 0.72 -2.72 0.56; Ga 42: -2.04 -0.28 -2.09; O 144: 2.83 -0.97 -0.02; O 88: -1.72 2.44 0.40; O 77: -0.64 1.22 2.70; O 162: -1.15 1.27 -2.67; O 85: -3.12 0.09 -0.62; O 111: 1.86 0.60 -2.57; O 102: -1.67 -2.37 1.48; Ga 41: 2.20 -1.98 1.43; Ga 25: 0.56 1.97 -2.64; Zn 49: 1.16 0.70 3.21; O 112: 1.36 -1.26 2.98; Ga 11: -3.39 1.85 -0.06", "O": "atom 102", "is": "the most changed O within 4 Å", "neighbours_(and_how_many_O_each_metal_has)": "Ga at 1.84 Å (4 O), Ga at 1.95 Å (3 O), Zn at 2.03 Å (4 O), Zn at 2.38 Å (5 O)", "from_the_defect_Å": 3.26, "in_the_perfect_film": "Ga at 1.85 Å (4 O), Ga at 1.91 Å (4 O), Zn at 2.07 Å (4 O), Zn at 2.36 Å (5 O)", "moved_from_there_Å": 0.1, "initial-state_shift_in_r²SCAN_eV": 0.1, "of_which_the_change_from_the_perfect_film_eV": -0.18, "absorption_in_the_perfect_film": {"cross-section_in_Mb_at_every_0.5_eV_from_528_eV": {"r²SCAN, whole hole": "0.00 0.00 0.00 0.00 0.00 0.00 0.00 0.01 0.03 0.12 0.35 0.77 1.19 1.39 1.30 1.20 1.06 0.82 0.73 0.76 0.77 0.73 0.64 0.56 0.47 0.38 0.35 0.36 0.39 0.42 0.43 0.42 0.37 0.31 0.29 0.32 0.34 0.33 0.35 0.37 0.39", "r²SCAN, half a hole": "0.00 0.00 0.00 0.00 0.00 0.00 0.00 0.02 0.07 0.15 0.31 0.56 0.85 1.05 1.22 1.39 1.35 1.09 1.01 1.03 1.01 0.98 0.89 0.75 0.60 0.51 0.46 0.46 0.51 0.54 0.56 0.54 0.45 0.38 0.37 0.38 0.37 0.38 0.40 0.43 0.40", "LAK, whole hole": "0.00 0.00 0.00 0.00 0.00 0.00 0.00 0.01 0.04 0.15 0.41 0.83 1.23 1.40 1.30 1.20 0.98 0.73 0.69 0.73 0.72 0.67 0.59 0.53 0.44 0.36 0.33 0.34 0.38 0.42 0.42 0.41 0.35 0.30 0.29 0.32 0.34 0.34 0.35 0.37 0.40"}, "peaks_in_eV_(and_Mb)": {"r²SCAN, whole hole": "534.5 (1.39), 543.1 (0.43)", "r²SCAN, half a hole": "535.7 (1.41), 543.1 (0.57)", "LAK, whole hole": "534.5 (1.40), 537.6 (0.73), 542.7 (0.43)"}, "edge_eV": {"r²SCAN, whole hole": 532.82, "r²SCAN, half a hole": 532.84, "LAK, whole hole": 532.74}, "mean_energy_eV": {"r²SCAN, whole hole": 538.53, "r²SCAN, half a hole": 538.91, "LAK, whole hole": 538.47}}, "absorption_with_the_defect": {"cross-section_in_Mb_at_every_0.5_eV_from_528_eV": {"r²SCAN, whole hole": "0.00 0.00 0.00 0.00 0.00 0.00 0.01 0.04 0.11 0.28 0.66 0.96 1.03 0.99 0.89 0.87 0.87 0.83 0.80 0.77 0.84 0.86 0.71 0.56 0.54 0.55 0.49 0.43 0.39 0.38 0.39 0.38 0.36 0.33 0.33 0.33 0.31 0.33 0.38 0.40 0.37", "r²SCAN, half a hole": "0.00 0.00 0.00 0.00 0.00 0.01 0.03 0.07 0.15 0.36 0.60 0.75 0.87 0.95 0.96 0.97 0.92 0.92 0.95 0.97 1.08 1.07 0.86 0.74 0.76 0.72 0.63 0.56 0.51 0.51 0.50 0.47 0.45 0.42 0.38 0.35 0.36 0.42 0.44 0.42 0.38", "LAK, whole hole": "0.00 0.00 0.00 0.00 0.00 0.00 0.01 0.05 0.12 0.32 0.71 0.98 1.03 0.98 0.90 0.86 0.80 0.79 0.76 0.73 0.79 0.80 0.65 0.52 0.50 0.52 0.47 0.41 0.39 0.38 0.38 0.37 0.34 0.33 0.33 0.33 0.30 0.33 0.37 0.39 0.37"}, "peaks_in_eV_(and_Mb)": {"r²SCAN, whole hole": "534.1 (1.03), 538.3 (0.87)", "r²SCAN, half a hole": "535.3 (0.97), 538.2 (1.11), 547.0 (0.44)", "LAK, whole hole": "534.0 (1.03), 538.2 (0.82)"}, "edge_eV": {"r²SCAN, whole hole": 532.44, "r²SCAN, half a hole": 532.27, "LAK, whole hole": 532.37}, "mean_energy_eV": {"r²SCAN, whole hole": 538.62, "r²SCAN, half a hole": 538.92, "LAK, whole hole": 538.56}}, "change_from_the_perfect_film_eV": {"edge": {"r²SCAN, whole hole": -0.38, "r²SCAN, half a hole": -0.57, "LAK, whole hole": -0.36}, "mean energy": {"r²SCAN, whole hole": 0.1, "r²SCAN, half a hole": 0.01, "LAK, whole hole": 0.09}}, "run_times": ["r²SCAN ground state, with core levels and field gradients, in VASP, 2 runs (167 to 168 atoms): 557 to 660 s each on 16 vCPUs (AMD EPYC, Intel Xeon).", "r²SCAN single point with a core hole, and its absorption at that density, in VASP, 2 runs (167 to 168 atoms): 1,887 to 2,057 s each on 16 vCPUs (AMD EPYC, Intel Xeon).", "r²SCAN single point with half a core hole, and its absorption at that density, in VASP, 2 runs (167 to 168 atoms): 1,906 to 2,272 s each on 16 vCPUs (Intel Xeon).", "LAK single point with a core hole, and its absorption at that density, in VASP, 2 runs (167 to 168 atoms): 1,462 to 1,681 s each on 16 vCPUs (AMD EPYC, Intel Xeon).", "LAK ground state, with core levels and field gradients, in VASP, 2 runs (167 to 168 atoms): 624 to 635 s each on 16 vCPUs (AMD EPYC)."]}